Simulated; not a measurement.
{"material": "amorphous As₂₂Ge₁₅Se₄₄Te₁₉", "family": "selector and phase-change alloys", "design": {"base": "Se", "second": "As", "second_percent": 22, "third": "Ge", "third_percent": 15, "fourth": "Te", "fourth_percent": 19}, "nominal_atomic_percent": {"As": 22.0, "Ge": 15.0, "Se": 44.0, "Te": 19.0}, "method": "A learned potential (a NEP) cooled 6 melts of about 100 atoms (starting temperature 1200 K) at 0.7 K/ps, under 0.3 GPa, and another, PET-MAD, annealed them. r²SCAN+rVV10 then relaxed each glass's atoms and volume at 0 K. The melts were cooled under a load, which was chosen to bring six trial glasses near their measured densities. So fast a quench leaves more disorder than a real glass has, and the composition may really crystallise or unmix. VASP then calculated the cells in r²SCAN+rVV10 at one k-point, without spin. A cell counts as relaxed if no force is over 0.15 eV/Å. A learned potential proposes how the ions follow a strain or a field, and directions in which it slides are pinned. That can leave one cell's modulus a fifth too high. The moduli are Voigt's averages, an upper bound. Neighbours are counted within 0.4 Å of the sum of their covalent radii but not across four-membered rings, and their means are over the atoms. The mean bond length averages each kind of bond's median. The formation energy is from the elements' crystals and molecules, whose runs had their own cutoff and k-meshes, with no correction. The electrons' responses are plain r²SCAN's. The spectrum is of independent electrons on a finer mesh, with the empty bands raised by HSE06's shift. Tauc's line is fitted where α is 100,000 to 400,000 per cm. The index is at 1550 nm, from that spectrum alone. The index leaves out the defects' absorption, below the Tauc gap or under 0.25 eV in r²SCAN. A nearly gapless cell's index can be a fifth from the others'.", "check_against_measurements": {"summary": "Against measurements on chalcogenide films and glasses, this method's mean error, and its root-mean-square error in a change, were: density 3% low and 4% (32 cases, and 1 with no value); Young's modulus 14% low and 20% (32 cases); index 7% high and 11% (18 cases); dielectric constant κ 4% high and 24% (8 cases, and 2 with no value); Tauc gap 22% low and 29% (27 cases). Over amorphous materials of all sorts, they were 1% high and 2% for 50 bond lengths, and 1% high and 13% for 53 coordination numbers. Between like materials the Tauc gap did no better than predicting no change. There were too few cases to judge dielectric constant κ. No formation energy or thermal conductivity was compared.", "properties": {"density": {"bar": "met", "least_change_taken_as_resolved": "10%"}, "Young's modulus": {"bar": "missed, with an error in a change of 20%, against a bar of 13% and 44% for predicting no change", "least_change_taken_as_resolved": "22%"}, "refractive index": {"bar": "missed, with an error in a change of 11%, against a bar of 3.5% and 22% for predicting no change", "least_change_taken_as_resolved": "13%"}, "mean bond length": {"bar": "missed, with an error in a change of 2.7% among films, against a bar of 2% and 22% for predicting no change", "least_change_taken_as_resolved": "4%"}, "mean coordination number": {"bar": "missed, with an error in a change of 13% (15% among films), against a bar of 10% and 69% for predicting no change", "least_change_taken_as_resolved": "17%"}}, "failed": {"Tauc gap, between like materials": "an error in a change of 29%, against a bar of 9% and 24% for predicting no change"}}, "remarks": ["Tauc's line is fitted to the cells' mean r²SCAN spectrum of independent electrons, raised by that much, where α is 100,000 to 400,000 cm⁻¹."], "density_g_per_cm3": {"mean": 4.59, "standard_error": 0.028, "cells": 6}, "youngs_modulus_gpa": {"mean": 14.996, "standard_error": 0.677, "cells": 6}, "refractive_index": {"mean": 2.965, "standard_error": 0.037, "cells": 4}, "static_dielectric_constant": {"mean": 12.07, "standard_error": 0.52, "cells": 4}, "tauc_gap_ev": {"mean": 1.236, "standard_error": 0.056, "cells": 4}, "mean_coordination": {"mean": 2.537, "standard_error": 0.006, "cells": 6}, "mean_bond_length_angstrom": {"mean": 2.476, "standard_error": 0.002, "cells": 6}, "formation_energy_ev_per_atom": {"mean": -0.061, "standard_error": 0.001, "cells": 6}, "reuss_lower_bound_on_youngs_modulus_gpa": 12.526, "neighbours": {"As": {"As": {"number": 0.545, "median_distance_angstrom": 2.506}, "Ge": {"number": 0.167, "median_distance_angstrom": 2.48}, "Se": {"number": 1.606, "median_distance_angstrom": 2.425}, "Te": {"number": 0.674, "median_distance_angstrom": 2.654}}, "Ge": {"As": {"number": 0.244, "median_distance_angstrom": 2.48}, "Ge": {"number": 0.044, "median_distance_angstrom": 2.48}, "Se": {"number": 3.089, "median_distance_angstrom": 2.382}, "Te": {"number": 0.589, "median_distance_angstrom": 2.605}}, "Se": {"As": {"number": 0.803, "median_distance_angstrom": 2.425}, "Ge": {"number": 1.053, "median_distance_angstrom": 2.382}, "Se": {"number": 0.023, "median_distance_angstrom": 2.352}, "Te": {"number": 0.133, "median_distance_angstrom": 2.573}}, "Te": {"As": {"number": 0.781, "median_distance_angstrom": 2.654}, "Ge": {"number": 0.465, "median_distance_angstrom": 2.605}, "Se": {"number": 0.307, "median_distance_angstrom": 2.573}, "Te": {"number": 0.544, "median_distance_angstrom": 2.791}}}, "spectrum": {"note": "Near and below the gap it includes the defect states that so fast a quench leaves.", "photon_energy_ev": [0.2, 0.7, 1.2, 1.7, 2.2, 2.7, 3.2, 3.7, 4.2], "epsilon_2": [0.0, 0.0, 0.146, 2.151, 4.93, 7.397, 8.647, 9.01, 8.78]}, "notes_on_the_results": {"remarks": ["HSE06's highest filled and lowest empty levels at Γ, which may be a defect's, lie 1.12, 1.39, 1.66, 1.23 eV apart in the cells. It puts the six levels on each side of the gap 0.47 eV further apart, on average, than r²SCAN does.", "The cells' own indices are 2.980, 3.026, 2.855, 2.995, and those cells' mean density is 4.582 g/cm³."]}, "run_times": ["melt and quench on a learned NEP in LAMMPS, and an anneal on PET-MAD-S 1.6, 6 runs (100 atoms): 754 to 1,380 s each on 4 vCPUs (AMD EPYC).", "r²SCAN+rVV10 relaxation in VASP, 6 runs (100 atoms): 499 to 1,626 s each on 16 vCPUs (AMD EPYC).", "r²SCAN response to a field in VASP, 4 runs (100 atoms): 1,269 to 2,968 s each on 16 vCPUs (AMD EPYC, Intel Xeon).", "r²SCAN+rVV10 force constants in VASP, 4 runs (100 atoms): 505 to 606 s each on 16 vCPUs (AMD EPYC, Intel Xeon).", "r²SCAN+rVV10 elastic constants in VASP, 6 runs (100 atoms): 985 to 1,586 s each on 16 vCPUs (AMD EPYC, Intel Xeon).", "HSE06 levels in VASP, 4 runs (100 atoms): 171 to 206 s each on 16 vCPUs (AMD EPYC, Intel Xeon).", "r²SCAN optical spectrum in VASP, 4 runs (100 atoms): 473 to 703 s each on 16 vCPUs (AMD EPYC, Intel Xeon)."]}